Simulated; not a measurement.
{"material": "amorphous Al₀.₉B₀.₁O₁.₅ on GaN", "family": "amorphous insulators on GaN and silicon carbide", "design": {"channel": "GaN", "host": "Al", "guest": "B", "share": 0.1, "nitrogen": 0}, "what": "one periodic stack of amorphous Al₀.₉B₀.₁O₁.₅ and GaN(0001), with two interfaces", "formula": "Al47Ga120B5H18N120O87", "method": "Quenched from the melt with the learned potential PET-MAD, and partly relaxed in r²SCAN with the channel's inner planes held. The barriers use this stack's line-up, HSE06 edges for the channel, and dielectric-dependent PBE0 edges for the vibrating glass. The channel is two mirrored halves, whose backs are capped with hydrogen and face each other across a gap.", "check_against_measurements": {"summary": "Barriers for holes were compared with 18 photoemission values from three groups, mostly of simple oxides on GaN. A change of insulator within one group's values was 0.63 eV off, against 1.03 eV for predicting no change, but among the metal oxides alone it was hardly better than predicting no change. Barriers for electrons failed the same check (1.6 eV off, no better than no change), and oxynitrides, the interface's own dipole and the other properties are unchecked.", "properties": {"barrier for holes": {"bar": "missed, with an error in a change of 0.63 eV, where 0.5 was allowed and predicting no change gives 1.03", "least_change_taken_as_resolved": "0.65 eV"}}, "failed": {"barrier for electrons": "an error in a change of 1.63 eV, against a bar of 0.50 and 1.60 for predicting no change"}}, "known_limit": "Against 12 measured cases on GaN and SiC, ten of this method's conduction edges were within about 0.8 eV, as often high as low. MgO's was about 3 eV too low, and that of an oxide of Al and Ti 1.5 eV too high. So a change in the barrier for electrons between insulators was no better than predicting none.", "caveats": ["By our own rule, a cell is partly crystallised if its cations' strongest Bragg peak is over half a perfect crystal's. Glassy ones have 0.15 to 0.4 of it, and some lie between.", "The hybrid's gaps of these glasses can miss those of real films by about 2 eV either way. Silica's is 9.9 eV against a measured 8.9 (Afanas'ev and Stesmans, 2000), and MgO's barriers on GaN are 2.3 eV for holes and 0.1 for electrons, against a measured 1.2 and 2.8 (Supardan and colleagues, 2019)."], "against_photoemission": "This very pair wasn't compared. In the check's Al₂O₃ on GaN, the insulator's conduction edge over the channel's valence edge is 0.13 eV above the median of 3 series of measurements (whose values span 0.8 eV), and the barrier for holes is within 0.1 eV of the median of 2 series of measurements (whose values span 0.8 eV). This design may miss by another amount.", "quench_ps": 13.8, "partly_crystallised": false, "strongest_bragg_peak_of_the_cations": 0.329, "barriers_ev": {"electrons": 1.725, "holes": 2.496}, "r2scan_gap_at_one_k_point_ev": 2.145, "largest_force_left_ev_angstrom": 0.081, "structure_from_learned_potential": {"lattice_angstrom": [[9.567, 5.524, 0.0], [-9.567, 5.524, 0.0], [0.0, 0.0, 46.115]], "sites_fractional": [["Ga", 0.0048, 0.504, 0.6094], ["Ga", 0.1732, 0.8346, 0.6067], ["Ga", 0.0028, 0.9999, 0.6081], ["Ga", 0.1658, 0.3346, 0.6086], ["Ga", 0.3437, 0.6653, 0.6097], ["Ga", 0.33, 0.1665, 0.6095], ["Ga", 0.5119, 0.5001, 0.6074], ["Ga", 0.6719, 0.8379, 0.6103], ["Ga", 0.5081, 0.0125, 0.6104], ["Ga", 0.673, 0.3368, 0.606], ["Ga", 0.8375, 0.6723, 0.6071], ["Ga", 0.8263, 0.1578, 0.6078], ["N", 0.1763, 0.6664, 0.5947], ["N", 0.3371, 0.0045, 0.5945], ["N", 0.1656, 0.1693, 0.5942], ["N", 0.34, 0.4984, 0.595], ["N", 0.5038, 0.8393, 0.5971], ["N", 0.5005, 0.3297, 0.5945], ["N", 0.6707, 0.6717, 0.5937], ["N", 0.8366, 0.9968, 0.5937], ["N", 0.6677, 0.1705, 0.5928], ["N", 0.8402, 0.5057, 0.5943], ["N", 0.0062, 0.8346, 0.5937], ["N", 0.9959, 0.3315, 0.5959], ["Ga", 0.1682, 0.6665, 0.5524], ["Ga", 0.3344, 0.0012, 0.5525], ["Ga", 0.1664, 0.1668, 0.5523], ["Ga", 0.3342, 0.4998, 0.5525], ["Ga", 0.5007, 0.8346, 0.5534], ["Ga", 0.4992, 0.3322, 0.5521], ["Ga", 0.6673, 0.668, 0.5519], ["Ga", 0.8336, 0.9989, 0.5521], ["Ga", 0.6662, 0.1664, 0.5515], ["Ga", 0.8348, 0.5011, 0.552], ["Ga", 0.0008, 0.8337, 0.5518], ["Ga", 0.999, 0.3329, 0.5528], ["N", 0.0, 0.5, 0.5382], ["N", 0.1667, 0.8333, 0.5382], ["N", 0.0, 0.0, 0.5382], ["N", 0.1667, 0.3333, 0.5382], ["N", 0.3333, 0.6667, 0.5382], ["N", 0.3333, 0.1667, 0.5382], ["N", 0.5, 0.5, 0.5382], ["N", 0.6667, 0.8333, 0.5382], ["N", 0.5, 0.0, 0.5382], ["N", 0.6667, 0.3333, 0.5382], ["N", 0.8333, 0.6667, 0.5382], ["N", 0.8333, 0.1667, 0.5382], ["Ga", 0.0, 0.5, 0.4958], ["Ga", 0.1667, 0.8333, 0.4958], ["Ga", 0.0, 0.0, 0.4958], ["Ga", 0.1667, 0.3333, 0.4958], ["Ga", 0.3333, 0.6667, 0.4958], ["Ga", 0.3333, 0.1667, 0.4958], ["Ga", 0.5, 0.5, 0.4958], ["Ga", 0.6667, 0.8333, 0.4958], ["Ga", 0.5, 0.0, 0.4958], ["Ga", 0.6667, 0.3333, 0.4958], ["Ga", 0.8333, 0.6667, 0.4958], ["Ga", 0.8333, 0.1667, 0.4958], ["N", 0.1667, 0.6667, 0.4819], ["N", 0.3333, 1.0, 0.4819], ["N", 0.1667, 0.1667, 0.4819], ["N", 0.3333, 0.5, 0.4819], ["N", 0.5, 0.8333, 0.4819], ["N", 0.5, 0.3333, 0.4819], ["N", 0.6667, 0.6667, 0.4819], ["N", 0.8333, 1.0, 0.4819], ["N", 0.6667, 0.1667, 0.4819], ["N", 0.8333, 0.5, 0.4819], ["N", 0.0, 0.8333, 0.4819], ["N", 1.0, 0.3333, 0.4819], ["Ga", 0.1667, 0.6667, 0.4395], ["Ga", 0.3333, 1.0, 0.4395], ["Ga", 0.1667, 0.1667, 0.4395], ["Ga", 0.3333, 0.5, 0.4395], ["Ga", 0.5, 0.8333, 0.4395], ["Ga", 0.5, 0.3333, 0.4395], ["Ga", 0.6667, 0.6667, 0.4395], ["Ga", 0.8333, 1.0, 0.4395], ["Ga", 0.6667, 0.1667, 0.4395], ["Ga", 0.8333, 0.5, 0.4395], ["Ga", 0.0, 0.8333, 0.4395], ["Ga", 1.0, 0.3333, 0.4395], ["N", 0.0, 0.5, 0.4256], ["N", 0.1667, 0.8333, 0.4256], ["N", 0.0, 0.0, 0.4256], ["N", 0.1667, 0.3333, 0.4256], ["N", 0.3333, 0.6667, 0.4256], ["N", 0.3333, 0.1667, 0.4256], ["N", 0.5, 0.5, 0.4256], ["N", 0.6667, 0.8333, 0.4256], ["N", 0.5, 0.0, 0.4256], ["N", 0.6667, 0.3333, 0.4256], ["N", 0.8333, 0.6667, 0.4256], ["N", 0.8333, 0.1667, 0.4256], ["Ga", 0.0, 0.5, 0.3831], ["Ga", 0.1667, 0.8333, 0.3831], ["Ga", 0.0, 0.0, 0.3831], ["Ga", 0.1667, 0.3333, 0.3831], ["Ga", 0.3333, 0.6667, 0.3831], ["Ga", 0.3333, 0.1667, 0.3831], ["Ga", 0.5, 0.5, 0.3831], ["Ga", 0.6667, 0.8333, 0.3831], ["Ga", 0.5, 0.0, 0.3831], ["Ga", 0.6667, 0.3333, 0.3831], ["Ga", 0.8333, 0.6667, 0.3831], ["Ga", 0.8333, 0.1667, 0.3831], ["N", 0.1667, 0.6667, 0.3693], ["N", 0.3333, 1.0, 0.3693], ["N", 0.1667, 0.1667, 0.3693], ["N", 0.3333, 0.5, 0.3693], ["N", 0.5, 0.8333, 0.3693], ["N", 0.5, 0.3333, 0.3693], ["N", 0.6667, 0.6667, 0.3693], ["N", 0.8333, 1.0, 0.3693], ["N", 0.6667, 0.1667, 0.3693], ["N", 0.8333, 0.5, 0.3693], ["N", 0.0, 0.8333, 0.3693], ["N", 1.0, 0.3333, 0.3693], ["H", 0.3333, 1.0, 0.3471], ["H", 0.1667, 0.1667, 0.3471], ["H", 0.3333, 0.5, 0.3471], ["H", 0.5, 0.8333, 0.3471], ["H", 0.6667, 0.6667, 0.3471], ["H", 0.6667, 0.1667, 0.3471], ["H", 0.8333, 0.5, 0.3471], ["H", 0.0, 0.8333, 0.3471], ["H", 1.0, 0.3333, 0.3471], ["Ga", 0.9954, 0.4966, 0.9992], ["Ga", 0.17, 0.8298, 0.9999], ["Ga", 0.0101, 0.0042, 0.0012], ["Ga", 0.1649, 0.3314, 0.9986], ["Ga", 0.3349, 0.669, 0.002], ["Ga", 0.3389, 0.1725, 0.9974], ["Ga", 0.5046, 0.4976, 0.0022], ["Ga", 0.6655, 0.8321, 0.0009], ["Ga", 0.5047, 0.0037, 0.9989], ["Ga", 0.6563, 0.3203, 0.0033], ["Ga", 0.8346, 0.6677, 0.0014], ["Ga", 0.8363, 0.1706, 0.9995], ["N", 0.1635, 0.6619, 0.0144], ["N", 0.3344, 0.0007, 0.0117], ["N", 0.1722, 0.1699, 0.0146], ["N", 0.3352, 0.4998, 0.0124], ["N", 0.5019, 0.8352, 0.0148], ["N", 0.4967, 0.3317, 0.0165], ["N", 0.6694, 0.6688, 0.015], ["N", 0.8371, 0.0005, 0.0117], ["N", 0.6701, 0.1617, 0.016], ["N", 0.8273, 0.4953, 0.0125], ["N", 0.0032, 0.8321, 0.0143], ["N", 0.001, 0.3355, 0.0139], ["Ga", 0.1658, 0.666, 0.0564], ["Ga", 0.334, 0.0011, 0.0551], ["Ga", 0.1686, 0.1678, 0.0561], ["Ga", 0.3329, 0.4991, 0.0558], ["Ga", 0.5005, 0.8343, 0.0566], ["Ga", 0.4986, 0.3323, 0.0574], ["Ga", 0.667, 0.667, 0.0569], ["Ga", 0.8341, 0.0007, 0.0556], ["Ga", 0.667, 0.1651, 0.0571], ["Ga", 0.8329, 0.4992, 0.056], ["Ga", 0.001, 0.8336, 0.0565], ["Ga", 0.0004, 0.3337, 0.056], ["N", 0.0, 0.5, 0.0702], ["N", 0.1667, 0.8333, 0.0702], ["N", 0.0, 0.0, 0.0702], ["N", 0.1667, 0.3333, 0.0702], ["N", 0.3333, 0.6667, 0.0702], ["N", 0.3333, 0.1667, 0.0702], ["N", 0.5, 0.5, 0.0702], ["N", 0.6667, 0.8333, 0.0702], ["N", 0.5, 0.0, 0.0702], ["N", 0.6667, 0.3333, 0.0702], ["N", 0.8333, 0.6667, 0.0702], ["N", 0.8333, 0.1667, 0.0702], ["Ga", 0.0, 0.5, 0.1126], ["Ga", 0.1667, 0.8333, 0.1126], ["Ga", 0.0, 0.0, 0.1126], ["Ga", 0.1667, 0.3333, 0.1126], ["Ga", 0.3333, 0.6667, 0.1126], ["Ga", 0.3333, 0.1667, 0.1126], ["Ga", 0.5, 0.5, 0.1126], ["Ga", 0.6667, 0.8333, 0.1126], ["Ga", 0.5, 0.0, 0.1126], ["Ga", 0.6667, 0.3333, 0.1126], ["Ga", 0.8333, 0.6667, 0.1126], ["Ga", 0.8333, 0.1667, 0.1126], ["N", 0.1667, 0.6667, 0.1265], ["N", 0.3333, 1.0, 0.1265], ["N", 0.1667, 0.1667, 0.1265], ["N", 0.3333, 0.5, 0.1265], ["N", 0.5, 0.8333, 0.1265], ["N", 0.5, 0.3333, 0.1265], ["N", 0.6667, 0.6667, 0.1265], ["N", 0.8333, 1.0, 0.1265], ["N", 0.6667, 0.1667, 0.1265], ["N", 0.8333, 0.5, 0.1265], ["N", 0.0, 0.8333, 0.1265], ["N", 1.0, 0.3333, 0.1265], ["Ga", 0.1667, 0.6667, 0.169], ["Ga", 0.3333, 1.0, 0.169], ["Ga", 0.1667, 0.1667, 0.169], ["Ga", 0.3333, 0.5, 0.169], ["Ga", 0.5, 0.8333, 0.169], ["Ga", 0.5, 0.3333, 0.169], ["Ga", 0.6667, 0.6667, 0.169], ["Ga", 0.8333, 1.0, 0.169], ["Ga", 0.6667, 0.1667, 0.169], ["Ga", 0.8333, 0.5, 0.169], ["Ga", 0.0, 0.8333, 0.169], ["Ga", 1.0, 0.3333, 0.169], ["N", 0.0, 0.5, 0.1828], ["N", 0.1667, 0.8333, 0.1828], ["N", 0.0, 0.0, 0.1828], ["N", 0.1667, 0.3333, 0.1828], ["N", 0.3333, 0.6667, 0.1828], ["N", 0.3333, 0.1667, 0.1828], ["N", 0.5, 0.5, 0.1828], ["N", 0.6667, 0.8333, 0.1828], ["N", 0.5, 0.0, 0.1828], ["N", 0.6667, 0.3333, 0.1828], ["N", 0.8333, 0.6667, 0.1828], ["N", 0.8333, 0.1667, 0.1828], ["Ga", 0.0, 0.5, 0.2253], ["Ga", 0.1667, 0.8333, 0.2253], ["Ga", 0.0, 0.0, 0.2253], ["Ga", 0.1667, 0.3333, 0.2253], ["Ga", 0.3333, 0.6667, 0.2253], ["Ga", 0.3333, 0.1667, 0.2253], ["Ga", 0.5, 0.5, 0.2253], ["Ga", 0.6667, 0.8333, 0.2253], ["Ga", 0.5, 0.0, 0.2253], ["Ga", 0.6667, 0.3333, 0.2253], ["Ga", 0.8333, 0.6667, 0.2253], ["Ga", 0.8333, 0.1667, 0.2253], ["N", 0.1667, 0.6667, 0.2392], ["N", 0.3333, 1.0, 0.2392], ["N", 0.1667, 0.1667, 0.2392], ["N", 0.3333, 0.5, 0.2392], ["N", 0.5, 0.8333, 0.2392], ["N", 0.5, 0.3333, 0.2392], ["N", 0.6667, 0.6667, 0.2392], ["N", 0.8333, 1.0, 0.2392], ["N", 0.6667, 0.1667, 0.2392], ["N", 0.8333, 0.5, 0.2392], ["N", 0.0, 0.8333, 0.2392], ["N", 1.0, 0.3333, 0.2392], ["H", 0.3333, 1.0, 0.2613], ["H", 0.1667, 0.1667, 0.2613], ["H", 0.3333, 0.5, 0.2613], ["H", 0.5, 0.8333, 0.2613], ["H", 0.6667, 0.6667, 0.2613], ["H", 0.6667, 0.1667, 0.2613], ["H", 0.8333, 0.5, 0.2613], ["H", 0.0, 0.8333, 0.2613], ["H", 1.0, 0.3333, 0.2613], ["O", 0.6857, 0.1362, 0.6919], ["Al", 0.0191, 0.8412, 0.9481], ["O", 0.4045, 0.5295, 0.7909], ["O", 0.9885, 0.116, 0.9205], ["O", 0.8489, 0.5952, 0.8359], ["Al", 0.0983, 0.5042, 0.8916], ["Al", 0.3374, 0.4604, 0.7208], ["O", 0.5897, 0.3284, 0.6943], ["Al", 0.5569, 0.3281, 0.7324], ["O", 0.8586, 0.8379, 0.7384], ["O", 0.8452, 0.5502, 0.8949], ["Al", 0.3192, 0.1013, 0.7751], ["Al", 0.3236, 0.3691, 0.7733], ["Al", 0.5961, 0.1996, 0.6697], ["O", 0.9162, 0.4025, 0.725], ["O", 0.9528, 0.3671, 0.9106], ["O", 0.6592, 0.3175, 0.8077], ["Al", 0.054, 0.6086, 0.7745], ["Al", 0.5291, 0.3343, 0.9461], ["Al", 0.5171, 0.6169, 0.6677], ["O", 0.2119, 0.1304, 0.9057], ["Al", 0.3355, 0.8835, 0.6705], ["Al", 0.1436, 0.0114, 0.6737], ["O", 0.4474, 0.4069, 0.7432], ["O", 0.5965, 0.9239, 0.8062], ["O", 0.4018, 0.6488, 0.7245], ["O", 0.5504, 0.2148, 0.971], ["O", 0.6173, 0.5363, 0.8005], ["O", 0.6902, 0.3451, 0.646], ["O", 0.7186, 0.5218, 0.7403], ["O", 0.9982, 0.8548, 0.9099], ["Al", 0.8519, 0.836, 0.6692], ["O", 0.1977, 0.7037, 0.6887], ["O", 0.3828, 0.4443, 0.6855], ["B", 0.8746, 0.0269, 0.8447], ["O", 0.9365, 0.1147, 0.8216], ["O", 0.3962, 0.0831, 0.807], ["B", 0.5436, 0.586, 0.7877], ["O", 0.1231, 0.2921, 0.9608], ["Al", 0.8755, 0.5371, 0.7254], ["Al", 0.78, 0.5516, 0.8006], ["Al", 0.0574, 0.3672, 0.7335], ["Al", 0.9925, 0.8254, 0.757], ["O", 0.8067, 0.9511, 0.6925], ["O", 0.0014, 0.5203, 0.9591], ["O", 0.6749, 0.2554, 0.7476], ["O", 0.0439, 0.5418, 0.6489], ["Al", 0.2337, 0.6494, 0.7229], ["O", 0.1425, 0.5471, 0.754], ["O", 0.4836, 0.3677, 0.9094], ["Al", 0.4917, 0.8337, 0.7218], ["Al", 0.0209, 0.7803, 0.8232], ["O", 0.9117, 0.1811, 0.73], ["O", 0.3358, 0.7097, 0.9629], ["Al", 0.1339, 0.639, 0.8437], ["O", 0.57, 0.0473, 0.8475], ["O", 0.4299, 0.5207, 0.8833], ["O", 0.7067, 0.3554, 0.9355], ["O", 0.8472, 0.7136, 0.9603], ["Al", 0.6417, 0.1619, 0.9435], ["O", 0.73, 0.0715, 0.6403], ["O", 0.3602, 0.6337, 0.6507], ["O", 0.8651, 0.5575, 0.6887], ["Al", 0.704, 0.4945, 0.6671], ["O", 0.9514, 0.0027, 0.8638], ["O", 0.2, 0.3506, 0.7474], ["Al", 0.1812, 0.5211, 0.6654], ["Al", 0.8815, 0.4674, 0.9268], ["O", 0.1451, 0.7982, 0.9595], ["O", 0.6193, 0.7036, 0.7682], ["O", 0.8436, 0.6737, 0.6476], ["O", 0.0669, 0.0059, 0.9624], ["Al", 0.9979, 0.7165, 0.8908], ["O", 0.23, 0.5444, 0.9183], ["O", 0.5714, 0.4958, 0.9647], ["Al", 0.2506, 0.2831, 0.6697], ["O", 0.5653, 0.5116, 0.6465], ["O", 0.0155, 0.6865, 0.7433], ["O", 0.1695, 0.4674, 0.7033], ["O", 0.4796, 0.7961, 0.9083], ["O", 0.4875, 0.1258, 0.907], ["O", 0.7319, 0.968, 0.8493], ["O", 0.4716, 0.0426, 0.6496], ["Al", 0.8959, 0.2019, 0.927], ["O", 0.4977, 0.8748, 0.685], ["O", 0.4134, 0.1476, 0.7429], ["B", 0.8826, 0.1176, 0.7949], ["Al", 0.5004, 0.8233, 0.9447], ["Al", 0.1638, 0.1767, 0.943], ["Al", 0.823, 0.462, 0.861], ["Al", 0.0309, 0.0228, 0.8961], ["O", 0.6751, 0.2928, 0.8632], ["O", 0.8797, 0.4838, 0.782], ["O", 0.09, 0.7642, 0.8585], ["O", 0.9162, 0.7404, 0.7905], ["O", 0.8588, 0.222, 0.7879], ["O", 0.6655, 0.801, 0.651], ["O", 0.3384, 0.2301, 0.9584], ["Al", 0.7616, 0.302, 0.7814], ["Al", 0.3861, 0.1965, 0.8932], ["O", 0.1794, 0.8338, 0.6468], ["O", 0.5414, 0.9862, 0.9596], ["O", 0.6499, 0.9266, 0.7406], ["O", 0.3449, 0.8426, 0.7356], ["O", 0.2497, 0.6188, 0.8656], ["Al", 0.8423, 0.9952, 0.7299], ["Al", 0.372, 0.636, 0.893], ["O", 0.7209, 0.1218, 0.9111], ["O", 0.0062, 0.8368, 0.6871], ["O", 0.8128, 0.1954, 0.9607], ["O", 0.8489, 0.0052, 0.7762], ["Al", 0.0242, 0.6924, 0.6691], ["Al", 0.6818, 0.9753, 0.6718], ["Al", 0.2666, 0.1099, 0.8262], ["O", 0.6267, 0.7824, 0.9608], ["O", 0.1741, 0.9561, 0.7567], ["Al", 0.6666, 0.8809, 0.7769], ["O", 0.2771, 0.2175, 0.7936], ["O", 0.286, 0.1675, 0.6483], ["O", 0.6347, 0.6161, 0.9119], ["Al", 0.1738, 0.6455, 0.9434], ["O", 0.9943, 0.4787, 0.8581], ["O", 0.3903, 0.1895, 0.8545], ["Al", 0.6951, 0.6689, 0.7335], ["Al", 0.6206, 0.1355, 0.8838], ["Al", 0.5414, 0.1931, 0.8321], ["O", 0.9915, 0.9765, 0.6474], ["B", 0.5187, 0.5057, 0.9006], ["Al", 0.7797, 0.2268, 0.722], ["O", 0.6505, 0.6567, 0.6966], ["Al", 0.3002, 0.975, 0.7286], ["B", 0.6309, 0.9769, 0.8335], ["O", 0.1639, 0.357, 0.649], ["O", 0.1561, 0.1525, 0.6947], ["Al", 0.6745, 0.6604, 0.9473], ["O", 0.2884, 0.9885, 0.6921], ["O", 0.1126, 0.9614, 0.8224], ["O", 0.1218, 0.691, 0.8082], ["O", 0.0841, 0.649, 0.9112]]}, "structure_after_r2scan": {"lattice_angstrom": [[9.567, 5.524, 0.0], [-9.567, 5.524, 0.0], [0.0, 0.0, 46.115]], "sites_fractional": [["Ga", 0.0011, 0.5029, 0.609], ["Ga", 0.1702, 0.8338, 0.6066], ["Ga", 0.9998, 0.9991, 0.6078], ["Ga", 0.1626, 0.3336, 0.6084], ["Ga", 0.3398, 0.6642, 0.6096], ["Ga", 0.3271, 0.1656, 0.6095], ["Ga", 0.5085, 0.4995, 0.6074], ["Ga", 0.6685, 0.8371, 0.6103], ["Ga", 0.5056, 0.0114, 0.6104], ["Ga", 0.6697, 0.3357, 0.6059], ["Ga", 0.8346, 0.6718, 0.6069], ["Ga", 0.8227, 0.1562, 0.6078], ["N", 0.1732, 0.6655, 0.5946], ["N", 0.3346, 0.0037, 0.5946], ["N", 0.163, 0.1685, 0.5942], ["N", 0.3371, 0.4977, 0.595], ["N", 0.5006, 0.8379, 0.597], ["N", 0.4977, 0.3294, 0.5945], ["N", 0.6678, 0.6708, 0.5937], ["N", 0.8337, 0.996, 0.5936], ["N", 0.6651, 0.1699, 0.5928], ["N", 0.8369, 0.5048, 0.5943], ["N", 0.0036, 0.834, 0.5936], ["N", 0.9928, 0.3303, 0.5959], ["Ga", 0.168, 0.6665, 0.5524], ["Ga", 0.3342, 0.0012, 0.5525], ["Ga", 0.1661, 0.1668, 0.5522], ["Ga", 0.3339, 0.4998, 0.5525], ["Ga", 0.5003, 0.8345, 0.5534], ["Ga", 0.4988, 0.3321, 0.5522], ["Ga", 0.667, 0.6679, 0.552], ["Ga", 0.8333, 0.9989, 0.552], ["Ga", 0.6659, 0.1664, 0.5515], ["Ga", 0.8344, 0.501, 0.552], ["Ga", 0.0005, 0.8337, 0.5518], ["Ga", 0.9985, 0.3326, 0.5528], ["N", 0.0, 0.5, 0.5382], ["N", 0.1667, 0.8333, 0.5382], ["N", 0.0, 0.0, 0.5382], ["N", 0.1667, 0.3333, 0.5382], ["N", 0.3333, 0.6667, 0.5382], ["N", 0.3333, 0.1667, 0.5382], ["N", 0.5, 0.5, 0.5382], ["N", 0.6667, 0.8333, 0.5382], ["N", 0.5, 0.0, 0.5382], ["N", 0.6667, 0.3333, 0.5382], ["N", 0.8333, 0.6667, 0.5382], ["N", 0.8333, 0.1667, 0.5382], ["Ga", 0.0, 0.5, 0.4958], ["Ga", 0.1667, 0.8333, 0.4958], ["Ga", 0.0, 0.0, 0.4958], ["Ga", 0.1667, 0.3333, 0.4958], ["Ga", 0.3333, 0.6667, 0.4958], ["Ga", 0.3333, 0.1667, 0.4958], ["Ga", 0.5, 0.5, 0.4958], ["Ga", 0.6667, 0.8333, 0.4958], ["Ga", 0.5, 0.0, 0.4958], ["Ga", 0.6667, 0.3333, 0.4958], ["Ga", 0.8333, 0.6667, 0.4958], ["Ga", 0.8333, 0.1667, 0.4958], ["N", 0.1667, 0.6667, 0.4819], ["N", 0.3333, 1.0, 0.4819], ["N", 0.1667, 0.1667, 0.4819], ["N", 0.3333, 0.5, 0.4819], ["N", 0.5, 0.8333, 0.4819], ["N", 0.5, 0.3333, 0.4819], ["N", 0.6667, 0.6667, 0.4819], ["N", 0.8333, 1.0, 0.4819], ["N", 0.6667, 0.1667, 0.4819], ["N", 0.8333, 0.5, 0.4819], ["N", 0.0, 0.8333, 0.4819], ["N", 1.0, 0.3333, 0.4819], ["Ga", 0.1667, 0.6667, 0.4395], ["Ga", 0.3333, 1.0, 0.4395], ["Ga", 0.1667, 0.1667, 0.4395], ["Ga", 0.3333, 0.5, 0.4395], ["Ga", 0.5, 0.8333, 0.4395], ["Ga", 0.5, 0.3333, 0.4395], ["Ga", 0.6667, 0.6667, 0.4395], ["Ga", 0.8333, 1.0, 0.4395], ["Ga", 0.6667, 0.1667, 0.4395], ["Ga", 0.8333, 0.5, 0.4395], ["Ga", 0.0, 0.8333, 0.4395], ["Ga", 1.0, 0.3333, 0.4395], ["N", 0.0, 0.5, 0.4256], ["N", 0.1667, 0.8333, 0.4256], ["N", 0.0, 0.0, 0.4256], ["N", 0.1667, 0.3333, 0.4256], ["N", 0.3333, 0.6667, 0.4256], ["N", 0.3333, 0.1667, 0.4256], ["N", 0.5, 0.5, 0.4256], ["N", 0.6667, 0.8333, 0.4256], ["N", 0.5, 0.0, 0.4256], ["N", 0.6667, 0.3333, 0.4256], ["N", 0.8333, 0.6667, 0.4256], ["N", 0.8333, 0.1667, 0.4256], ["Ga", 0.0, 0.5, 0.3831], ["Ga", 0.1667, 0.8333, 0.3831], ["Ga", 0.0, 0.0, 0.3831], ["Ga", 0.1667, 0.3333, 0.3831], ["Ga", 0.3333, 0.6667, 0.3831], ["Ga", 0.3333, 0.1667, 0.3831], ["Ga", 0.5, 0.5, 0.3831], ["Ga", 0.6667, 0.8333, 0.3831], ["Ga", 0.5, 0.0, 0.3831], ["Ga", 0.6667, 0.3333, 0.3831], ["Ga", 0.8333, 0.6667, 0.3831], ["Ga", 0.8333, 0.1667, 0.3831], ["N", 0.1667, 0.6667, 0.3693], ["N", 0.3333, 1.0, 0.3693], ["N", 0.1667, 0.1667, 0.3693], ["N", 0.3333, 0.5, 0.3693], ["N", 0.5, 0.8333, 0.3693], ["N", 0.5, 0.3333, 0.3693], ["N", 0.6667, 0.6667, 0.3693], ["N", 0.8333, 1.0, 0.3693], ["N", 0.6667, 0.1667, 0.3693], ["N", 0.8333, 0.5, 0.3693], ["N", 0.0, 0.8333, 0.3693], ["N", 1.0, 0.3333, 0.3693], ["H", 0.3333, 1.0, 0.3471], ["H", 0.1667, 0.1667, 0.3471], ["H", 0.3333, 0.5, 0.3471], ["H", 0.5, 0.8333, 0.3471], ["H", 0.6667, 0.6667, 0.3471], ["H", 0.6667, 0.1667, 0.3471], ["H", 0.8333, 0.5, 0.3471], ["H", 0.0, 0.8333, 0.3471], ["H", 1.0, 0.3333, 0.3471], ["Ga", 0.9951, 0.4967, 0.9991], ["Ga", 0.1692, 0.8298, 0.9996], ["Ga", 0.0093, 0.0041, 0.0012], ["Ga", 0.1645, 0.3313, 0.9987], ["Ga", 0.3339, 0.669, 0.0017], ["Ga", 0.3384, 0.1725, 0.9973], ["Ga", 0.5039, 0.4976, 0.0022], ["Ga", 0.6646, 0.8319, 0.0008], ["Ga", 0.504, 0.0035, 0.9989], ["Ga", 0.6556, 0.3205, 0.0032], ["Ga", 0.8338, 0.6677, 0.0012], ["Ga", 0.8357, 0.1711, 0.9994], ["N", 0.163, 0.6623, 0.0143], ["N", 0.334, 0.0006, 0.0117], ["N", 0.1717, 0.1694, 0.0146], ["N", 0.3351, 0.5003, 0.0124], ["N", 0.5013, 0.8352, 0.0146], ["N", 0.4963, 0.3319, 0.0164], ["N", 0.6691, 0.669, 0.0149], ["N", 0.8364, 0.0006, 0.0116], ["N", 0.6695, 0.1619, 0.0159], ["N", 0.8269, 0.4955, 0.0124], ["N", 0.0026, 0.8321, 0.0141], ["N", 0.0005, 0.3355, 0.0139], ["Ga", 0.1657, 0.666, 0.0564], ["Ga", 0.3338, 0.001, 0.0551], ["Ga", 0.1685, 0.1679, 0.0561], ["Ga", 0.3329, 0.4993, 0.0558], ["Ga", 0.5003, 0.8343, 0.0565], ["Ga", 0.4984, 0.3323, 0.0574], ["Ga", 0.667, 0.6671, 0.0569], ["Ga", 0.8339, 0.0007, 0.0556], ["Ga", 0.6669, 0.1651, 0.057], ["Ga", 0.8328, 0.4992, 0.056], ["Ga", 0.0009, 0.8335, 0.0564], ["Ga", 0.0002, 0.3337, 0.0559], ["N", 0.0, 0.5, 0.0702], ["N", 0.1667, 0.8333, 0.0702], ["N", 0.0, 0.0, 0.0702], ["N", 0.1667, 0.3333, 0.0702], ["N", 0.3333, 0.6667, 0.0702], ["N", 0.3333, 0.1667, 0.0702], ["N", 0.5, 0.5, 0.0702], ["N", 0.6667, 0.8333, 0.0702], ["N", 0.5, 0.0, 0.0702], ["N", 0.6667, 0.3333, 0.0702], ["N", 0.8333, 0.6667, 0.0702], ["N", 0.8333, 0.1667, 0.0702], ["Ga", 0.0, 0.5, 0.1126], ["Ga", 0.1667, 0.8333, 0.1126], ["Ga", 0.0, 0.0, 0.1126], ["Ga", 0.1667, 0.3333, 0.1126], ["Ga", 0.3333, 0.6667, 0.1126], ["Ga", 0.3333, 0.1667, 0.1126], ["Ga", 0.5, 0.5, 0.1126], ["Ga", 0.6667, 0.8333, 0.1126], ["Ga", 0.5, 0.0, 0.1126], ["Ga", 0.6667, 0.3333, 0.1126], ["Ga", 0.8333, 0.6667, 0.1126], ["Ga", 0.8333, 0.1667, 0.1126], ["N", 0.1667, 0.6667, 0.1265], ["N", 0.3333, 1.0, 0.1265], ["N", 0.1667, 0.1667, 0.1265], ["N", 0.3333, 0.5, 0.1265], ["N", 0.5, 0.8333, 0.1265], ["N", 0.5, 0.3333, 0.1265], ["N", 0.6667, 0.6667, 0.1265], ["N", 0.8333, 1.0, 0.1265], ["N", 0.6667, 0.1667, 0.1265], ["N", 0.8333, 0.5, 0.1265], ["N", 0.0, 0.8333, 0.1265], ["N", 1.0, 0.3333, 0.1265], ["Ga", 0.1667, 0.6667, 0.169], ["Ga", 0.3333, 1.0, 0.169], ["Ga", 0.1667, 0.1667, 0.169], ["Ga", 0.3333, 0.5, 0.169], ["Ga", 0.5, 0.8333, 0.169], ["Ga", 0.5, 0.3333, 0.169], ["Ga", 0.6667, 0.6667, 0.169], ["Ga", 0.8333, 1.0, 0.169], ["Ga", 0.6667, 0.1667, 0.169], ["Ga", 0.8333, 0.5, 0.169], ["Ga", 0.0, 0.8333, 0.169], ["Ga", 1.0, 0.3333, 0.169], ["N", 0.0, 0.5, 0.1828], ["N", 0.1667, 0.8333, 0.1828], ["N", 0.0, 0.0, 0.1828], ["N", 0.1667, 0.3333, 0.1828], ["N", 0.3333, 0.6667, 0.1828], ["N", 0.3333, 0.1667, 0.1828], ["N", 0.5, 0.5, 0.1828], ["N", 0.6667, 0.8333, 0.1828], ["N", 0.5, 0.0, 0.1828], ["N", 0.6667, 0.3333, 0.1828], ["N", 0.8333, 0.6667, 0.1828], ["N", 0.8333, 0.1667, 0.1828], ["Ga", 0.0, 0.5, 0.2253], ["Ga", 0.1667, 0.8333, 0.2253], ["Ga", 0.0, 0.0, 0.2253], ["Ga", 0.1667, 0.3333, 0.2253], ["Ga", 0.3333, 0.6667, 0.2253], ["Ga", 0.3333, 0.1667, 0.2253], ["Ga", 0.5, 0.5, 0.2253], ["Ga", 0.6667, 0.8333, 0.2253], ["Ga", 0.5, 0.0, 0.2253], ["Ga", 0.6667, 0.3333, 0.2253], ["Ga", 0.8333, 0.6667, 0.2253], ["Ga", 0.8333, 0.1667, 0.2253], ["N", 0.1667, 0.6667, 0.2392], ["N", 0.3333, 1.0, 0.2392], ["N", 0.1667, 0.1667, 0.2392], ["N", 0.3333, 0.5, 0.2392], ["N", 0.5, 0.8333, 0.2392], ["N", 0.5, 0.3333, 0.2392], ["N", 0.6667, 0.6667, 0.2392], ["N", 0.8333, 1.0, 0.2392], ["N", 0.6667, 0.1667, 0.2392], ["N", 0.8333, 0.5, 0.2392], ["N", 0.0, 0.8333, 0.2392], ["N", 1.0, 0.3333, 0.2392], ["H", 0.3333, 1.0, 0.2613], ["H", 0.1667, 0.1667, 0.2613], ["H", 0.3333, 0.5, 0.2613], ["H", 0.5, 0.8333, 0.2613], ["H", 0.6667, 0.6667, 0.2613], ["H", 0.6667, 0.1667, 0.2613], ["H", 0.8333, 0.5, 0.2613], ["H", 0.0, 0.8333, 0.2613], ["H", 1.0, 0.3333, 0.2613], ["O", 0.6767, 0.135, 0.6915], ["Al", 0.0168, 0.8417, 0.9479], ["O", 0.3917, 0.5246, 0.7909], ["O", 0.982, 0.1151, 0.921], ["O", 0.8402, 0.5924, 0.8362], ["Al", 0.0941, 0.504, 0.8913], ["Al", 0.3251, 0.458, 0.7209], ["O", 0.5791, 0.3257, 0.6944], ["Al", 0.544, 0.3251, 0.7324], ["O", 0.8466, 0.8351, 0.7387], ["O", 0.8404, 0.5496, 0.8951], ["Al", 0.3061, 0.0965, 0.7754], ["Al", 0.3093, 0.3642, 0.7733], ["Al", 0.585, 0.1976, 0.6698], ["O", 0.9029, 0.3994, 0.7248], ["O", 0.9488, 0.3666, 0.9103], ["O", 0.6473, 0.3176, 0.8077], ["Al", 0.0408, 0.6053, 0.7745], ["Al", 0.5263, 0.3336, 0.9459], ["Al", 0.5089, 0.6151, 0.668], ["O", 0.2064, 0.1321, 0.9059], ["Al", 0.3263, 0.8818, 0.6706], ["Al", 0.1352, 0.0103, 0.6736], ["O", 0.4337, 0.4023, 0.7432], ["O", 0.5888, 0.9193, 0.8073], ["O", 0.3882, 0.646, 0.7247], ["O", 0.5493, 0.2156, 0.9708], ["O", 0.6076, 0.5367, 0.8009], ["O", 0.6808, 0.3422, 0.646], ["O", 0.7053, 0.5182, 0.74], ["O", 0.9947, 0.8556, 0.9097], ["Al", 0.8443, 0.8362, 0.6691], ["O", 0.1874, 0.702, 0.6886], ["O", 0.373, 0.4432, 0.6857], ["B", 0.8737, 0.0347, 0.8448], ["O", 0.9334, 0.1174, 0.8209], ["O", 0.3865, 0.0818, 0.8071], ["B", 0.5313, 0.5828, 0.7879], ["O", 0.1256, 0.2955, 0.9607], ["Al", 0.8624, 0.5341, 0.7253], ["Al", 0.7676, 0.5466, 0.8013], ["Al", 0.0448, 0.365, 0.7332], ["Al", 0.98, 0.8222, 0.7573], ["O", 0.7988, 0.9512, 0.6925], ["O", 0.9992, 0.5198, 0.9589], ["O", 0.6619, 0.252, 0.7476], ["O", 0.0359, 0.5398, 0.6486], ["Al", 0.2209, 0.6471, 0.7229], ["O", 0.1288, 0.5442, 0.7537], ["O", 0.4791, 0.368, 0.9093], ["Al", 0.4798, 0.8309, 0.7221], ["Al", 0.0107, 0.7759, 0.8233], ["O", 0.8995, 0.1785, 0.7301], ["O", 0.3328, 0.7082, 0.9625], ["Al", 0.1282, 0.6377, 0.8433], ["O", 0.5609, 0.0459, 0.8477], ["O", 0.4254, 0.5206, 0.8829], ["O", 0.7034, 0.3546, 0.935], ["O", 0.8449, 0.7133, 0.96], ["Al", 0.6388, 0.1617, 0.9437], ["O", 0.7203, 0.065, 0.6397], ["O", 0.3531, 0.6326, 0.6507], ["O", 0.8549, 0.5557, 0.6887], ["Al", 0.6955, 0.4914, 0.6669], ["O", 0.9519, 0.012, 0.8638], ["O", 0.1868, 0.348, 0.7474], ["Al", 0.173, 0.5196, 0.6653], ["Al", 0.8787, 0.4674, 0.9268], ["O", 0.1429, 0.7986, 0.9592], ["O", 0.6058, 0.7002, 0.7681], ["O", 0.8382, 0.6726, 0.6474], ["O", 0.0634, 0.0057, 0.9622], ["Al", 0.9926, 0.7158, 0.8908], ["O", 0.2264, 0.5454, 0.9179], ["O", 0.5691, 0.4952, 0.9645], ["Al", 0.2432, 0.2816, 0.6697], ["O", 0.5584, 0.5106, 0.6468], ["O", 0.0018, 0.6831, 0.7433], ["O", 0.1576, 0.4648, 0.7031], ["O", 0.4758, 0.7961, 0.9081], ["O", 0.4799, 0.1254, 0.9068], ["O", 0.7319, 0.9788, 0.8498], ["O", 0.4634, 0.0404, 0.6496], ["Al", 0.8897, 0.2011, 0.9266], ["O", 0.4884, 0.873, 0.6853], ["O", 0.4006, 0.1444, 0.7431], ["B", 0.8726, 0.1165, 0.7948], ["Al", 0.4974, 0.8225, 0.9444], ["Al", 0.1614, 0.1771, 0.9432], ["Al", 0.8167, 0.4607, 0.8613], ["Al", 0.0255, 0.0239, 0.8965], ["O", 0.6684, 0.2917, 0.8632], ["O", 0.8668, 0.4805, 0.7819], ["O", 0.0826, 0.7612, 0.8583], ["O", 0.9052, 0.7362, 0.7908], ["O", 0.8435, 0.2176, 0.7883], ["O", 0.6594, 0.799, 0.651], ["O", 0.3361, 0.228, 0.9582], ["Al", 0.7484, 0.2992, 0.7814], ["Al", 0.3797, 0.197, 0.8932], ["O", 0.1716, 0.8324, 0.6467], ["O", 0.5387, 0.9855, 0.9594], ["O", 0.6386, 0.9238, 0.7408], ["O", 0.3323, 0.8403, 0.7354], ["O", 0.2449, 0.6187, 0.8652], ["Al", 0.8313, 0.9929, 0.73], ["Al", 0.3679, 0.6364, 0.8926], ["O", 0.7149, 0.122, 0.911], ["O", 0.9977, 0.8361, 0.6871], ["O", 0.8101, 0.1953, 0.9606], ["O", 0.8382, 0.0034, 0.7763], ["Al", 0.0143, 0.6907, 0.669], ["Al", 0.6727, 0.9736, 0.6719], ["Al", 0.2563, 0.1072, 0.8264], ["O", 0.6239, 0.7817, 0.9606], ["O", 0.1614, 0.9527, 0.7567], ["Al", 0.6559, 0.8779, 0.7772], ["O", 0.264, 0.2132, 0.7938], ["O", 0.2798, 0.1674, 0.6482], ["O", 0.63, 0.6165, 0.9118], ["Al", 0.1707, 0.6458, 0.9431], ["O", 0.9883, 0.4781, 0.8581], ["O", 0.3816, 0.1884, 0.8546], ["Al", 0.6829, 0.6663, 0.7339], ["Al", 0.6131, 0.1348, 0.8839], ["Al", 0.5317, 0.192, 0.8323], ["O", 0.9847, 0.9751, 0.6472], ["B", 0.5135, 0.506, 0.9005], ["Al", 0.7674, 0.2241, 0.7221], ["O", 0.6382, 0.6566, 0.6972], ["Al", 0.2874, 0.9727, 0.7286], ["B", 0.6254, 0.9781, 0.834], ["O", 0.158, 0.3565, 0.6487], ["O", 0.1481, 0.1512, 0.6946], ["Al", 0.6716, 0.6596, 0.9471], ["O", 0.2796, 0.9875, 0.692], ["O", 0.104, 0.9569, 0.8223], ["O", 0.1112, 0.6866, 0.808], ["O", 0.0791, 0.6482, 0.9111]]}, "definitions": "The barrier for holes is the channel's valence edge less the insulator's, and that for electrons is the insulator's conduction edge less the channel's. By our own rule, the glass's valence edge passes over one filled level for every 20 anions, which in oxides usually puts it 0.2 to 0.7 eV under the highest, and with nitrogen can put it further. Its conduction edge passes over up to as many empty levels that are spread over fewer than ten atoms.", "run_times": ["r²SCAN and HSE06 on the channel's crystal (4 atoms): 11 s on 16 vCPUs (Intel Xeon).", "melt, quench and vibrations of the glass with PET-MAD, 6 runs (125 atoms): 1,231 to 2,042 s each on 4 vCPUs (AMD EPYC, Intel Xeon).", "r²SCAN relaxation of the glass in the DFT code, 6 runs (125 atoms): 107 to 1,003 s each on 16 vCPUs (AMD EPYC, Intel Xeon).", "levels of the glass in the DFT code, once with HSE06 and twice with dielectric-dependent PBE0, 6 runs (125 atoms): 132 to 288 s each on 16 vCPUs (AMD EPYC, Intel Xeon).", "melt and quench of the insulator on the channel with PET-MAD, 10 runs (307 atoms): 722 to 2,619 s each on 16 vCPUs (AMD EPYC, Intel Xeon).", "r²SCAN relaxation of the stack in the DFT code, 10 runs (397 atoms): 293 to 1,126 s each on 16 vCPUs (AMD EPYC, Intel Xeon)."]}